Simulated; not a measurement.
{"formula": "Sc2ZrFe", "space_group": "Cmcm", "property": "magnetic moments under pressure", "method": {"name": "r²SCAN, from cells of slightly less and more volume with the shape and atoms relaxed, at 0 K", "program": "dft", "known_error": "In our tests of r²SCAN on three strongly magnetic metals, the net moment's fall with pressure was within 12% of the measured one in two of them, but three times too small in YFe₂, and in 29 crystals whose d ln m/d ln V was 1 or more, another meta-GGA found no magnetic order in half, and typically differed by a factor of two in the rest."}, "notes": ["The remaining notes are on the crystal's structure and ground state.", "r²SCAN puts the magnetic metals Cr, Fe and Co too low in energy beside many of their compounds, so one that has been made can seem unstable, most of all where that element is among its competing phases.", "r²SCAN can give a metal moments that are too large, or that the real one lacks, and can choose the wrong order."], "structure": {"cell": {"a": 3.442, "b": 11.131, "c": 8.571}, "sites": [["Sc", "8f", 0, 0.1391, 0.0634], ["Zr", "4c", 0, 0.4335, 0.25], ["Fe", "4c", 0, 0.761, 0.25]], "relaxed_in": "r²SCAN", "starting_structure": "a calculated one from the Alexandria database"}, "values": {"log_moment_slope_with_log_volume": 2.11, "hydrostatic_bulk_modulus_GPa": 73.7}, "ground_state": {"method": "r²SCAN", "program": "dft", "energy_above_hull_meV_per_atom": 96, "magnetic_order": "antiferromagnetic"}, "notes_on_the_results": {"notes": ["With 2% less and more volume (steps of 0.02 in ln V), and the shape and atoms relaxed, in the same magnetic order, the pressure changes by +1.53 and −1.42 GPa, which is a bulk modulus of 73.7 GPa. Each 1% of volume changes a by 0.33%, b by 0.32% and c by 0.35%.", "The integral of the spin density's size, which is 0.91 μB per atom, changes by −4.30% when squeezed and by +4.14% when stretched, so d ln m/d ln V is 2.11."]}, "run_times": {"this_property": ["r²SCAN relaxation in a fixed cell, 6 runs (8 atoms, 576 k-points, spin-polarised): from 33 s (1 step) to 89 s (4 steps) on 16 vCPUs (AMD EPYC), summing to 6.4 min."]}}